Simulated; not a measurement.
{"formula": "La5GaSe8", "space_group": "I-4", "property": "lattice thermal conductivity", "of": {"temperature_K": 300}, "method": {"name": "the phonons' Boltzmann equation with three-phonon, four-phonon and isotope scattering, and wave-like tunnelling between branches, on forces from r²SCAN+rVV10", "program": "The DFT code, phono3py 4.13 and FourPhonon 1.3, with our own scripts for the force constants", "known_error": "In our test of r²SCAN near 300 K on 7 crystals with such strongly damped phonons, it was typically a factor of 1.4 from the measured value, and mostly too low."}, "notes": ["The crystal is taken as perfectly ordered, and any mixing of its elements on one kind of site, as in a solid solution, would usually lower the conductivity, and greatly if their masses differ widely.", "The conductivity is a mean over directions, for the perfect lattice as it is at 0 K, whether or not that survives to this temperature.", "The force constants were fitted to the forces in 100 randomly displaced supercells, with Born charges found by perturbation theory with r²SCAN.", "The strongest bonds set the cubic forces' share, which says little of a loosely held atom.", "The carriers' medians are weighted by the heat that each mode carries, and that of the free path needn't be the product of the other two. These medians follow whichever modes still carry the heat, so more scattering can raise them.", "Branches are counted from the lowest at each wavevector.", "The phonons' mesh has 686 wavevectors, and a listed mode's share of the heat is that of all its equivalent wavevectors together. The modes nearest Γ also stand for the longer waves that the mesh misses, so their shares, and those of the lowest frequencies, depend on the mesh. The four-phonon rates are sampled at random, so the lifetime and share of a mode that is scattered mostly that way can be far off.", "Tunnelling between branches is in the conductivity, and is left out of the shares of the heat and of the medians.", "An element's sites are numbered in the order in which the structure lists them.", "Wavevectors q are in the reciprocal axes of the conventional cell.", "The remaining notes are on the crystal's structure and ground state.", "The gap in r²SCAN+rVV10 is typically 20 to 30% too narrow, by our tests."], "caution": "Some of these results are doubtful; see the notes after them.", "structure": {"cell": {"a": 9.078, "c": 9.039}, "sites": [["La", "2a", 0, 0, 0], ["La", "8g", 0.1309, 0.2482, 0.6206], ["Ga", "2c", 0, 0.5, 0.25], ["Se", "8g", 0.0747, 0.1718, 0.2983], ["Se", "8g", 0.0754, 0.321, 0.9409]], "relaxed_in": "r²SCAN+rVV10", "starting_structure": "a calculated one from the Alexandria database"}, "values": {"conductivity_W_per_m_K": 0.75, "conductivity_by_axis_W_per_m_K": {"a": 0.72, "b": 0.72, "c": 0.82}, "isotopically_pure_conductivity_W_per_m_K": 0.76, "conductivity_in_100_nm_grains_W_per_m_K": 0.68, "conductivity_by_axis_within_one_100_nm_grain_W_per_m_K": {"a": 0.65, "b": 0.65, "c": 0.74}, "frequency_below_which_heat_is_carried_in_100_nm_grains_cm-1": {"50%": 62, "90%": 150}, "percent_of_heat_by_the_lowest_three_branches_in_100_nm_grains": 47, "lattice_thermal_diffusivity_mm2_per_s": 0.5, "isochoric_heat_capacity_MJ_per_m3_K": 1.51, "heat_carriers": {"median_free_path_nm": 4.0, "median_speed_km_per_s": 1.7, "median_lifetime_ps": 3.2, "percent_of_heat_capacity_that_carries_half_the_heat": 1.4}, "frequency_below_which_heat_is_carried_cm-1": {"50%": 38, "90%": 143}, "percent_of_heat_by_frequency_cm-1": {"0 to 20": 23, "20 to 40": 28, "40 to 60": 5, "60 to 80": 11, "80 to 100": 9, "100 to 120": 5, "120 to 140": 8, "140 to 160": 5, "160 to 180": 3, "over 180": 3}, "percent_of_heat_by_branch": {"1": 24, "2": 26, "3": 5, "4": 1, "5": 0, "6": 2, "7 to 42": 42}, "modes_that_carry_the_most_heat": [{"branch": 2, "at": "q = (1/7, 0, 0)", "equivalent_wavevectors": 4, "frequency_cm-1": 11, "speed_km_per_s": 2.0, "lifetime_ps": 51, "percent_of_heat": 4.6}, {"branch": 1, "at": "q = (1/7, 0, 0)", "equivalent_wavevectors": 4, "frequency_cm-1": 10, "speed_km_per_s": 1.9, "lifetime_ps": 39, "percent_of_heat": 3.5}, {"branch": 1, "at": "q = (1/7, 0, 1/7)", "equivalent_wavevectors": 8, "frequency_cm-1": 14, "speed_km_per_s": 1.9, "lifetime_ps": 23, "percent_of_heat": 3.4}, {"branch": 2, "at": "q = (1/7, 0, 1/7)", "equivalent_wavevectors": 8, "frequency_cm-1": 19, "speed_km_per_s": 2.4, "lifetime_ps": 13, "percent_of_heat": 3.0}, {"branch": 3, "at": "q = (0, 0, 1/7)", "equivalent_wavevectors": 2, "frequency_cm-1": 23, "speed_km_per_s": 4.3, "lifetime_ps": 11, "percent_of_heat": 2.4}, {"branch": 1, "at": "q = (1/7, 1/7, 1/7)", "equivalent_wavevectors": 8, "frequency_cm-1": 21, "speed_km_per_s": 2.2, "lifetime_ps": 12, "percent_of_heat": 2.2}, {"branch": 2, "at": "q = (1/7, 1/7, 1/7)", "equivalent_wavevectors": 8, "frequency_cm-1": 22, "speed_km_per_s": 2.3, "lifetime_ps": 9.8, "percent_of_heat": 1.9}, {"branch": 1, "at": "q = (0, 0, 1/7)", "equivalent_wavevectors": 2, "frequency_cm-1": 10, "speed_km_per_s": 1.9, "lifetime_ps": 43, "percent_of_heat": 1.9}], "heat_capacity_weighted_anharmonic_linewidth_percent_of_frequency": 5.1, "that_linewidth_without_four_phonon_scattering_percent": 2.4, "cubic_forces_at_classical_thermal_displacements_percent_of_harmonic": 16, "four_phonon_percent_of_heat_carrying_phonons_scattering": 23, "tunnelling_percent_of_conductivity": 33}, "ground_state": {"method": "r²SCAN+rVV10", "program": "dft", "energy_above_hull_meV_per_atom": 37, "magnetic_order": "none"}, "notes_on_the_results": {"notes": ["The conductivity would be 42% higher without four-phonon scattering, and unchanged in the relaxation-time approximation.", "Our own correction for the longest sound waves, which phono3py's mesh samples poorly, gives 8% of the conductivity.", "The grains' walls are taken to scatter every phonon. The conductivity in grains includes 0.25 W/(m K) of tunnelling, which was calculated again with the walls' scattering added to the modes' widths. The values by axis within one grain include tunnelling.", "Tunnelling isn't calculated again for the mean values without four-phonon scattering and with one isotope of each element, but is held at 0.25 W/(m K).", "By the fitted force constants, the lowest optical mode at Γ is 43 cm⁻¹, moving the atoms mostly along c, with 84% of its kinetic energy on Ga and 11% on La; and the lowest mode of the waves that double the cell, at q = (1/2, 1/2, 0), is 40 cm⁻¹, with 44% of its kinetic energy on La (34% on La2), 33% on Se (17% on Se1 and 16% on Se2) and 23% on Ga. A mode can be low because its atoms are heavy, so these shares needn't show which atom is held most loosely.", "At 300 K its phonons are strongly damped. Heat then also shifts their frequencies, which is left out, and can change the value by a third or more.", "A separate calculation of its harmonic spectrum, by frozen waves, found no imaginary mode at its own wavevectors."]}, "run_times": {"this_property": ["Drawing of randomly displaced supercells: 1 s on 4 vCPUs (AMD EPYC).", "r²SCAN+rVV10 single point, 104 runs: from 13 s (56 atoms, 4 k-points) to 83 s (70 atoms, 2×2×2 k-mesh) on 16 vCPUs (Intel Xeon), summing to 58 min.", "r²SCAN DFPT permittivity and Born charges with their ground state (14 atoms, 45 k-points, further k-points of its own for the field's response): 50 s on 16 vCPUs (Intel Xeon).", "phono3py and FourPhonon, phonon Boltzmann transport with three-phonon scattering and randomly sampled four-phonon processes, after a fit of force constants to given forces (14 atoms, 686 three-phonon q-points): 4.1 min on 16 vCPUs (AMD EPYC).", "Together these used 17 vCPU-hours."]}}